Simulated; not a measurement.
{"formula": "Ag2MnCl6", "space_group": "R-3", "property": "band gap", "method": {"name": "HSE06, without phonons or spin–orbit coupling", "program": "dft", "known_error": "In our tests on 44 magnetic insulators of 3d metals, HSE06 missed the measured gap, mostly an edge of absorption, by 0.7 eV on average, and was usually too wide."}, "notes": ["The least direct gap is taken within one spin.", "HSE06's band edges were sought on its k-mesh, at points where the ground state's bands lie at or near their edges, and where its own levels pointed to a narrower gap. So a place that symmetry doesn't fix is usually taken from those bands, and is only rough.", "HSE06 can hold up moments and open a false gap in a compound that is really a metal, as many with one d electron or a mixed valence are.", "Coordinates of k are in the reciprocal axes of the conventional cell.", "The remaining notes are on the crystal's structure and ground state.", "r²SCAN+U+rVV10 can choose the wrong magnetic order, or give one to a crystal that really has none."], "caution": "The crystal's structure or ground state is in some doubt; see the notes after the results.", "values": {"band_gap_eV": 1.34, "gap_type": "between opposite spins", "valence_top_at": "Γ", "conduction_bottom_at": "zone-boundary point k = (0, 0.5, 1)", "least_direct_gap_eV": 1.58, "least_direct_gap_at": "near k = (0.44, −0.22, 0.78)", "sizes_of_the_largest_moments_within_atomic_spheres_μB": {"Mn": 3.25}}, "structure": {"cell": {"a": 6.421, "c": 16.416}, "sites": [["Ag", "6c", 0, 0, 0.2375], ["Mn", "3a", 0, 0, 0], ["Cl", "18f", 0.0506, 0.315, 0.0809]], "relaxed_in": "r²SCAN+U+rVV10 (U = 1.7 eV on Mn)", "starting_structure": "a guess, made by putting other elements into another crystal's structure, and relaxing or resizing it with learned potentials"}, "ground_state": {"method": "r²SCAN+U+rVV10", "program": "dft", "energy_above_hull_meV_per_atom": 47, "band_gap_eV": 0.46, "magnetic_order": "ferromagnetic"}, "notes_on_the_results": {"notes": ["The valence top is in the minority spin, and the conduction bottom in the other.", "The remaining notes are on the crystal's structure and ground state.", "The crystal's relaxation moved far from the starting structure."]}, "run_times": {"this_property": ["HSE06 single point with band energies (9 atoms, 50 k-points, bands at 3 k-points, spin-polarised): 45 s on 16 vCPUs (Intel Xeon)."]}}